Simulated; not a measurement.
{"formula": "Ca3FeN3", "space_group": "Cmcm", "property": "band gap", "method": {"name": "HSE06, without phonons or spin–orbit coupling", "program": "dft", "known_error": "In our tests on 44 magnetic insulators of 3d metals, HSE06 missed the measured gap, mostly an edge of absorption, by 0.7 eV on average, and was usually too wide."}, "notes": ["Whether the gap is direct is judged in the zone of the magnetic cell, which is twice as large as the crystal's primitive cell and folds its bands.", "HSE06 can open a false gap in a magnetic chalcogenide, pnictide or intermetallic compound of V, Cr, Fe, Co or Ni that is really a metal, or make a real gap far too wide: in one of our tests three times the measured one.", "The remaining notes are on the crystal's structure and ground state.", "r²SCAN can choose the wrong magnetic order, or give one to a crystal that really has none."], "values": {"band_gap_eV": 1.55, "gap_type": "indirect", "least_direct_gap_eV": 1.69}, "structure": {"cell": {"a": 8.561, "b": 9.966, "c": 4.991}, "sites": [["Ca", "4c", 0, 0.1079, 0.25], ["Ca", "8g", 0.2206, 0.3795, 0.25], ["Fe", "4c", 0, 0.6938, 0.25], ["N", "4c", 0, 0.8744, 0.25], ["N", "8g", 0.1984, 0.6317, 0.25]], "relaxed_in": "r²SCAN", "starting_structure": "a calculated one from the Open Quantum Materials Database"}, "ground_state": {"method": "r²SCAN", "program": "dft", "energy_above_hull_meV_per_atom": 0, "band_gap_eV": 0.6, "magnetic_order": "antiferromagnetic"}, "run_times": {"this_property": ["HSE06 single point with band energies (28 atoms, 45 k-points, bands at 8 k-points, spin-polarised): 54 s on 32 vCPUs (AMD EPYC)."]}}